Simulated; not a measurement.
{"material": "amorphous C₅₁H₄₉ at 2.213 g/cm³", "family": "covalent amorphous films", "design": {"base": "C", "second": "H", "second_percent": 49, "third": null, "third_percent": 0, "fourth": null, "fourth_percent": 0, "packing": 98}, "nominal_atomic_percent": {"C": 51.0, "H": 49.0}, "method": "One cell of this glass, which learned potentials quenched from the melt and DFT then relaxed. One cell's values scatter about the glass's. Springs hindered gas molecules from forming while it was hot, and where there is Si they also hinder any O from bonding to C or H. The density is an input. So fast a quench leaves far more dangling bonds than a real film has, and the composition may really crystallise or unmix. VASP then calculated the cells in r²SCAN+rVV10 at one k-point, without spin. A cell counts as relaxed if no force is over 0.15 eV/Å. A learned potential proposes how the ions follow a strain or a field, and directions in which it slides are pinned. That can leave one cell's modulus a fifth too high. The moduli are Voigt's averages, an upper bound. Neighbours are counted within 0.4 Å of the sum of their covalent radii but not across four-membered rings, and their means are over the atoms other than hydrogen. The mean bond length averages each kind of bond's median, and leaves out bonds to hydrogen. The formation energy is from the elements' crystals and molecules, whose runs had their own cutoff and k-meshes, with no correction. The electrons' responses are plain r²SCAN's. The spectrum is of independent electrons on a finer mesh, with the empty bands raised by HSE06's shift. The index is at 633 nm, from ε∞ in a finite field, with that spectrum's dispersion. A defect's absorption can pull a cell's index below √ε∞.", "check_against_measurements": {"summary": "Against measurements on deposited films, at their measured densities, this method's mean error, and its root-mean-square error in a change, were: Young's modulus 15% high and 31% (9 cases, and 4 with no value); index 31% high and 76% (10 cases, and 7 with no value); dielectric constant κ 4% low and 23% (13 cases, and 1 with no value). Over amorphous materials of all sorts, they were 1% high and 2% for 50 bond lengths, and 1% high and 13% for 53 coordination numbers. The index did no better than predicting no change. No formation energy or thermal conductivity was compared.", "properties": {"Young's modulus": {"bar": "missed, with an error in a change of 31%, against a bar of 22% and 143% for predicting no change", "least_change_taken_as_resolved": "37%"}, "dielectric constant κ": {"bar": "missed, with an error in a change of 23%, against a bar of 15% and 40% for predicting no change", "least_change_taken_as_resolved": "27%"}, "mean bond length": {"bar": "missed, with an error in a change of 2.7% among films, against a bar of 2% and 22% for predicting no change", "least_change_taken_as_resolved": "4%"}, "mean coordination number": {"bar": "missed, with an error in a change of 13% (15% among films), against a bar of 10% and 69% for predicting no change", "least_change_taken_as_resolved": "17%"}}, "failed": {"refractive index": "an error in a change of 76%, against a bar of 3.5% and 18% for predicting no change"}}, "atoms_in_the_cell": {"C": 77, "H": 74}, "density_g_per_cm3": 2.213, "youngs_modulus_gpa": 261.378, "mean_coordination": 3.766, "mean_bond_length_angstrom": 1.504, "formation_energy_ev_per_atom": 0.169, "pressure_gpa": 25.939, "bulk_modulus_gpa": 211.586, "shear_modulus_gpa": 100.987, "failures": [], "structure_from_the_learned_potential": {"cubic_cell_side_angstrom": 9.085, "positions_angstrom": {"C": [[3.391, 5.176, 0.93], [4.792, 1.337, 4.346], [5.598, 1.211, 3.072], [0.566, 4.631, 0.525], [3.493, 6.245, 3.3], [1.972, 0.634, 2.289], [6.782, 6.976, 0.0], [4.564, 0.836, 2.016], [1.407, 7.529, 8.408], [7.691, 8.271, 6.009], [1.769, 2.849, 8.381], [6.281, 2.467, 2.618], [0.171, 8.007, 7.904], [6.493, 1.551, 8.428], [6.634, 0.088, 3.052], [2.782, 5.704, 5.615], [8.088, 5.101, 4.622], [7.305, 3.807, 7.319], [1.453, 0.141, 1.057], [2.915, 7.494, 3.718], [6.13, 7.408, 7.779], [4.114, 1.212, 8.399], [8.217, 5.938, 1.986], [3.497, 0.604, 4.162], [5.169, 2.845, 6.922], [1.113, 5.183, 7.262], [2.212, 3.339, 5.982], [5.325, 0.949, 8.897], [1.264, 1.102, 3.365], [8.906, 7.746, 6.627], [3.652, 3.714, 0.829], [6.725, 8.614, 7.097], [6.767, 9.05, 1.512], [2.689, 5.565, 2.208], [5.744, 6.233, 0.894], [8.552, 7.31, 1.578], [2.007, 8.131, 0.428], [1.469, 7.483, 3.87], [2.867, 3.435, 3.571], [3.656, 8.275, 4.734], [1.938, 4.36, 2.737], [2.173, 1.281, 4.558], [8.221, 5.017, 0.785], [3.923, 2.052, 7.232], [7.604, 8.05, 0.723], [1.195, 1.438, 8.164], [6.154, 6.121, 6.933], [0.405, 0.803, 0.259], [2.785, 3.035, 7.305], [7.895, 3.888, 3.747], [5.907, 7.937, 3.516], [1.267, 3.692, 1.529], [2.679, 6.782, 6.419], [6.472, 3.433, 3.729], [4.432, 6.01, 0.254], [1.741, 4.703, 5.975], [5.092, 7.829, 4.765], [3.337, 0.42, 2.681], [1.993, 6.406, 7.666], [7.559, 5.745, 8.748], [3.521, 5.457, 4.493], [8.442, 8.9, 8.782], [2.333, 2.718, 4.79], [5.355, 0.059, 0.981], [0.755, 4.046, 8.229], [2.337, 2.984, 0.703], [7.062, 5.207, 7.645], [8.648, 3.303, 7.695], [5.433, 4.481, 3.567], [8.913, 1.495, 3.348], [3.139, 8.117, 6.155], [7.473, 0.583, 7.913], [8.775, 2.77, 4.19], [4.093, 4.188, 4.196], [7.915, 0.467, 5.257], [7.971, 0.345, 3.784], [6.243, 2.931, 7.976]], "H": [[8.176, 4.084, 2.734], [3.175, 8.163, 2.773], [8.896, 5.746, 4.33], [5.743, 5.394, 4.054], [6.117, 5.246, 1.129], [1.718, 0.86, 5.449], [1.111, 8.234, 4.553], [5.881, 3.483, 8.844], [4.302, 3.721, 5.137], [1.932, 6.286, 1.92], [5.733, 2.942, 1.815], [0.687, 3.176, 4.25], [0.147, 5.608, 7.023], [1.025, 4.791, 5.177], [2.016, 0.778, 7.965], [2.89, 7.703, 0.862], [2.479, 1.998, 1.092], [2.287, 8.758, 6.381], [5.153, 5.72, 6.773], [8.525, 8.516, 3.657], [5.346, 4.711, 2.519], [5.333, 0.94, 5.189], [5.647, 6.725, 1.831], [6.526, 6.291, 5.945], [8.989, 1.602, 0.787], [1.064, 5.59, 0.524], [7.341, 7.538, 5.298], [5.902, 0.108, 6.698], [8.703, 1.717, 2.315], [6.332, 2.932, 4.68], [7.179, 1.214, 5.548], [0.646, 1.378, 7.238], [8.461, 2.549, 8.44], [5.55, 8.294, 5.595], [7.315, 5.862, 2.564], [1.169, 6.516, 4.248], [4.917, 3.862, 6.635], [0.386, 7.194, 1.05], [9.032, 5.644, 2.617], [8.084, 1.119, 7.212], [5.101, 7.678, 7.963], [7.196, 0.918, 1.213], [9.024, 2.802, 6.813], [6.599, 7.103, 3.46], [0.544, 2.972, 1.868], [0.485, 7.182, 6.004], [4.606, 2.354, 4.571], [3.211, 2.641, 2.922], [1.177, 4.737, 3.406], [5.691, 2.414, 6.089], [4.885, 8.197, 0.778], [4.598, 5.488, 8.401], [3.253, 3.996, 7.553], [5.035, 6.779, 5.034], [7.643, 4.1, 0.965], [4.482, 6.379, 2.903], [8.754, 7.935, 2.409], [2.819, 6.02, 8.218], [3.707, 1.397, 6.391], [8.25, 4.845, 5.651], [3.894, 8.463, 6.866], [4.284, 3.511, 9.071], [2.579, 5.245, 0.233], [7.227, 2.252, 2.154], [7.226, 5.74, 4.586], [1.004, 7.61, 2.919], [8.543, 2.549, 5.217], [8.878, 0.848, 5.58], [3.303, 0.682, 8.85], [4.01, 6.958, 9.045], [4.279, 1.75, 1.514], [7.17, 3.65, 6.256], [4.192, 3.376, 1.694], [5.206, 7.795, 2.714]]}}, "structure_relaxed_by_dft": {"cubic_cell_side_angstrom": 9.085, "positions_angstrom": {"C": [[3.366, 5.207, 0.916], [4.788, 1.308, 4.351], [5.598, 1.227, 3.082], [0.55, 4.614, 0.529], [3.413, 6.3, 3.255], [1.97, 0.595, 2.285], [6.783, 6.967, 9.083], [4.577, 0.876, 2.017], [1.389, 7.506, 8.413], [7.687, 8.302, 5.992], [1.776, 2.835, 8.396], [6.279, 2.495, 2.646], [0.178, 8.019, 7.875], [6.512, 1.566, 8.49], [6.65, 0.11, 3.065], [2.69, 5.708, 5.597], [8.084, 5.127, 4.634], [7.302, 3.783, 7.311], [1.454, 0.122, 1.059], [2.85, 7.419, 3.942], [6.138, 7.397, 7.764], [4.122, 1.14, 8.357], [8.198, 5.906, 1.988], [3.507, 0.527, 4.156], [5.174, 2.8, 6.918], [1.106, 5.154, 7.273], [2.223, 3.309, 5.98], [5.321, 0.944, 8.899], [1.301, 1.127, 3.341], [8.904, 7.754, 6.609], [3.654, 3.747, 0.825], [6.72, 8.627, 7.086], [6.785, 9.055, 1.524], [2.635, 5.6, 2.182], [5.732, 6.239, 0.892], [8.551, 7.282, 1.598], [2.001, 8.112, 0.416], [1.428, 7.523, 3.907], [2.883, 3.444, 3.567], [3.676, 8.249, 4.806], [1.936, 4.367, 2.731], [2.211, 1.254, 4.546], [8.204, 4.985, 0.787], [3.919, 2.014, 7.209], [7.614, 8.043, 0.73], [1.193, 1.428, 8.184], [6.175, 6.115, 6.908], [0.39, 0.792, 0.261], [2.78, 3.004, 7.313], [7.877, 3.907, 3.775], [5.943, 7.944, 3.535], [1.272, 3.688, 1.535], [2.643, 6.764, 6.43], [6.45, 3.471, 3.755], [4.417, 6.042, 0.244], [1.714, 4.673, 5.976], [5.108, 7.791, 4.781], [3.37, 0.242, 2.653], [1.971, 6.373, 7.675], [7.547, 5.724, 8.749], [3.463, 5.507, 4.473], [8.445, 8.894, 8.779], [2.386, 2.699, 4.797], [5.368, 0.082, 1.002], [0.751, 4.022, 8.236], [2.355, 2.987, 0.715], [7.07, 5.192, 7.636], [8.654, 3.28, 7.687], [5.43, 4.542, 3.559], [8.935, 1.526, 3.34], [3.16, 8.111, 6.228], [7.462, 0.574, 7.925], [8.797, 2.803, 4.178], [4.095, 4.25, 4.196], [7.931, 0.507, 5.261], [7.99, 0.384, 3.785], [6.236, 2.932, 7.99]], "H": [[8.139, 4.106, 2.756], [3.464, 8.263, 2.439], [8.937, 5.714, 4.352], [5.751, 5.454, 4.046], [6.09, 5.239, 1.102], [1.736, 0.824, 5.429], [1.01, 8.178, 4.653], [5.883, 3.51, 8.847], [4.314, 3.782, 5.14], [1.843, 6.288, 1.896], [5.751, 2.964, 1.823], [0.688, 3.243, 4.179], [0.141, 5.592, 7.036], [0.966, 4.707, 5.198], [2.006, 0.757, 7.981], [2.871, 7.667, 0.85], [2.52, 2.002, 1.106], [2.299, 8.762, 6.403], [5.175, 5.706, 6.732], [8.537, 8.551, 3.655], [5.338, 4.768, 2.51], [5.339, 0.928, 5.197], [5.652, 6.714, 1.843], [6.567, 6.292, 5.927], [8.961, 1.584, 0.79], [1.031, 5.582, 0.519], [7.321, 7.582, 5.276], [5.886, 0.123, 6.693], [8.707, 1.739, 2.312], [6.271, 2.994, 4.712], [7.21, 1.271, 5.552], [0.653, 1.377, 7.249], [8.462, 2.518, 8.422], [5.566, 8.224, 5.628], [7.285, 5.833, 2.553], [1.026, 6.522, 3.998], [4.931, 3.808, 6.587], [0.393, 7.17, 1.076], [9.002, 5.607, 2.63], [8.063, 1.137, 7.235], [5.109, 7.662, 7.951], [7.22, 0.923, 1.231], [9.046, 2.795, 6.8], [6.652, 7.125, 3.48], [0.563, 2.954, 1.877], [0.442, 7.119, 6.009], [4.542, 2.318, 4.588], [3.218, 2.65, 2.911], [1.179, 4.726, 3.416], [5.723, 2.333, 6.117], [4.889, 8.218, 0.824], [4.595, 5.509, 8.395], [3.254, 3.977, 7.537], [5.047, 6.733, 5.007], [7.636, 4.06, 0.968], [4.427, 6.462, 2.942], [8.749, 7.857, 2.469], [2.825, 6.037, 8.209], [3.697, 1.39, 6.345], [8.197, 4.91, 5.681], [3.89, 8.429, 6.976], [4.268, 3.557, 9.048], [2.558, 5.259, 0.218], [7.232, 2.28, 2.198], [7.259, 5.81, 4.529], [1.165, 7.846, 2.908], [8.638, 2.576, 5.221], [8.899, 0.873, 5.591], [3.316, 0.589, 8.805], [4.007, 6.996, 9.028], [4.26, 1.789, 1.555], [7.169, 3.621, 6.245], [4.225, 3.426, 1.677], [5.253, 7.799, 2.725]]}}, "run_times": ["melt and quenches on learned NEPs in LAMMPS, and an anneal on PET-MAD-S 1.6, 6 runs (151 atoms): 6,453 to 6,881 s each on 4 vCPUs (Intel Xeon).", "r²SCAN+rVV10 relaxation in VASP, 6 runs (151 atoms): 277 to 3,397 s each on 16 vCPUs (AMD EPYC, Intel Xeon).", "r²SCAN response to a field in VASP, 2 runs (151 atoms): 369 to 1,120 s each on 16 vCPUs (Intel Xeon).", "r²SCAN+rVV10 force constants in VASP, 2 runs (151 atoms): 609 to 807 s each on 16 vCPUs (AMD EPYC).", "r²SCAN+rVV10 elastic constants in VASP, 6 runs (151 atoms): 631 to 2,157 s each on 16 vCPUs (AMD EPYC, Intel Xeon).", "HSE06 levels in VASP, 4 runs (151 atoms): 57 to 772 s each on 16 vCPUs (AMD EPYC, Intel Xeon).", "r²SCAN optical spectrum in VASP, 4 runs (151 atoms): 418 to 931 s each on 16 vCPUs (AMD EPYC, Intel Xeon).", "r²SCAN response to a field in VASP, with no result, 2 runs: 83 to 3,307 s each on 16 vCPUs (AMD EPYC)."]}